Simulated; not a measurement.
{"material": "amorphous Zn₅₅Sn₂₁Ga₁₃Al₁₁ oxide", "family": "amorphous oxide semiconductors", "design": {"base": "Zn", "second": "Ga", "second_percent": 13, "third": "Sn", "third_percent": 21, "fourth": "Al", "fourth_percent": 11}, "nominal_atomic_percent": {"Al": 4.72, "Ga": 5.58, "O": 57.08, "Sn": 9.01, "Zn": 23.61}, "method": "One cell of this glass, which learned potentials quenched from the melt and DFT then relaxed. One cell's values scatter about the glass's. Springs kept the hot anions from pairing. So fast a quench leaves more disorder than a real glass has, and the composition may really crystallise or unmix. VASP then calculated the cells in r²SCAN+rVV10 at one k-point, without spin. A cell counts as relaxed if no force is over 0.15 eV/Å. A learned potential proposes how the ions follow a strain or a field, and directions in which it slides are pinned. That can leave one cell's modulus a fifth too high. The moduli are Voigt's averages, an upper bound. Neighbours are counted within 1.32 times the cation's usual distance to its three nearest anions, and their means are over the cations. The mean bond length averages each kind of bond's median. The formation energy is from the elements' crystals and molecules, whose runs had their own cutoff and k-meshes, with no correction. The electrons' responses are plain r²SCAN's. ε∞ is from our DFT code, by perturbation theory on a 3×3×3 mesh, with the cells as VASP had relaxed them. The ions' part of κ is VASP's, with Born charges from a finite field at one k-point. The spectrum is VASP's, of independent electrons on a 3×3×3 mesh, with the empty bands raised by HSE06's shift. Tauc's line is fitted where α is 30,000 to 200,000 per cm, and no gap is given where it ends well below the cells' lowest transitions. The index is at 633 nm, from our DFT code's ε∞, with that spectrum's dispersion.", "check_against_measurements": {"summary": "Against measurements on dense films and bulk glasses of oxides and oxynitrides, this method's mean error, and its root-mean-square error in a change, were: density 1% low and 5% (45 cases); Young's modulus 18% low and 21% (29 cases); index 1% high and 3% (34 cases); dielectric constant κ 3% low and 37% (76 cases); Tauc gap 13% low and 23% (31 cases, and 1 with no value). Over amorphous materials of all sorts, they were 1% high and 2% for 50 bond lengths, and 1% high and 13% for 53 coordination numbers. No formation energy or thermal conductivity was compared. Those cases had ε∞ from VASP's finite field at one k-point, so the index and κ with our DFT code's ε∞ haven't been compared with measurements.", "properties": {"density": {"bar": "met", "least_change_taken_as_resolved": "12%"}, "Young's modulus": {"bar": "missed, with an error in a change of 21% (23% among films), against a bar of 11% and 64% for predicting no change", "least_change_taken_as_resolved": "26%"}, "refractive index": {"bar": "missed, with an error in a change of 4.1% among films, against a bar of 3.5% and 19% for predicting no change", "least_change_taken_as_resolved": "7%"}, "dielectric constant κ": {"bar": "missed, with an error in a change of 37% (45% among films), against a bar of 15% and 90% for predicting no change", "least_change_taken_as_resolved": "57%"}, "mean bond length": {"bar": "missed, with an error in a change of 2.7% among films, against a bar of 2% and 22% for predicting no change", "least_change_taken_as_resolved": "4%"}, "mean coordination number": {"bar": "missed, with an error in a change of 13% (15% among films), against a bar of 10% and 69% for predicting no change", "least_change_taken_as_resolved": "17%"}}}, "atoms_in_the_cell": {"Al": 4, "Ga": 6, "O": 56, "Sn": 9, "Zn": 23}, "density_g_per_cm3": 5.396, "youngs_modulus_gpa": 95.363, "mean_coordination": 4.595, "mean_bond_length_angstrom": 1.971, "formation_energy_ev_per_atom": -1.852, "static_dielectric_constant": 10.946, "refractive_index": 1.982, "bulk_modulus_gpa": 87.734, "shear_modulus_gpa": 36.154, "electronic_dielectric_constant": 3.774, "hse06_gap_between_levels_at_gamma_ev": 2.749, "failures": [], "structure_from_the_learned_potential": {"cubic_cell_side_angstrom": 10.732, "positions_angstrom": {"Al": [[0.187, 7.659, 5.4], [10.671, 3.118, 3.575], [7.295, 1.86, 10.646], [4.965, 8.835, 3.126]], "Ga": [[8.497, 6.873, 10.348], [8.763, 4.351, 1.598], [9.356, 0.456, 4.248], [1.439, 5.793, 10.409], [0.291, 8.585, 9.85], [4.003, 0.992, 3.926]], "O": [[8.491, 7.787, 2.787], [9.215, 7.466, 5.687], [8.251, 0.417, 0.33], [10.529, 10.508, 3.033], [1.514, 7.258, 9.332], [3.591, 2.84, 4.664], [0.454, 7.686, 3.643], [1.239, 2.664, 2.457], [9.301, 0.762, 8.638], [4.713, 5.226, 6.274], [1.245, 1.306, 7.536], [2.487, 5.413, 3.945], [0.628, 3.16, 5.164], [7.258, 4.276, 2.806], [0.805, 6.158, 6.101], [5.56, 9.507, 1.58], [7.863, 5.724, 0.822], [10.668, 4.724, 10.702], [8.716, 6.056, 8.746], [0.875, 9.444, 0.957], [10.117, 4.635, 2.852], [0.719, 9.195, 6.084], [4.135, 2.222, 7.194], [3.282, 7.713, 6.216], [7.875, 10.096, 4.244], [5.148, 4.398, 9.234], [7.311, 8.204, 10.013], [2.21, 4.115, 7.103], [5.844, 10.319, 9.749], [1.917, 6.44, 1.346], [9.525, 3.441, 7.67], [8.59, 3.081, 0.21], [9.586, 8.904, 8.505], [3.972, 9.973, 7.469], [2.481, 0.548, 4.97], [5.125, 6.657, 0.937], [3.416, 8.118, 2.923], [4.834, 10.035, 4.408], [9.938, 7.726, 0.379], [7.134, 3.138, 6.077], [6.708, 0.453, 6.912], [5.855, 1.898, 0.897], [3.339, 0.741, 2.154], [5.788, 1.808, 3.906], [6.824, 2.029, 8.939], [4.278, 4.338, 2.056], [3.555, 9.252, 10.623], [9.485, 0.764, 6.063], [9.179, 2.176, 3.59], [3.802, 1.356, 9.73], [6.844, 8.042, 6.462], [0.933, 1.44, 0.086], [6.021, 7.486, 3.66], [4.739, 7.529, 8.736], [2.578, 4.303, 10.263], [1.28, 9.838, 8.877]], "Sn": [[7.68, 8.134, 4.615], [5.167, 0.767, 8.204], [10.163, 8.683, 2.214], [2.805, 5.784, 5.903], [8.176, 1.941, 7.349], [4.598, 0.332, 0.614], [10.622, 10.452, 7.428], [2.23, 2.243, 6.084], [5.403, 8.301, 10.522]], "Zn": [[2.947, 8.603, 8.691], [4.535, 4.838, 0.202], [2.469, 8.399, 1.308], [6.402, 0.309, 5.044], [5.053, 8.4, 6.86], [3.691, 6.249, 2.491], [5.198, 3.349, 5.886], [7.629, 3.129, 4.285], [6.726, 6.339, 2.23], [5.715, 3.095, 2.398], [5.244, 5.804, 8.037], [1.323, 0.589, 1.919], [2.713, 9.56, 5.795], [2.811, 3.63, 3.093], [8.474, 7.501, 7.514], [9.316, 4.294, 9.35], [3.508, 3.552, 8.643], [8.026, 9.964, 9.542], [0.121, 4.385, 6.678], [0.832, 5.941, 2.91], [9.851, 1.238, 10.547], [2.006, 0.867, 9.295], [1.198, 3.287, 0.533]]}}, "structure_relaxed_by_dft": {"cubic_cell_side_angstrom": 10.712, "positions_angstrom": {"Al": [[0.179, 7.651, 5.371], [10.65, 3.121, 3.576], [7.287, 1.823, 10.647], [4.942, 8.818, 3.132]], "Ga": [[8.469, 6.84, 10.305], [8.767, 4.344, 1.586], [9.335, 0.457, 4.234], [1.428, 5.78, 10.394], [0.292, 8.565, 9.82], [3.996, 0.997, 3.924]], "O": [[8.447, 7.77, 2.752], [9.19, 7.428, 5.647], [8.251, 0.381, 0.355], [10.508, 10.485, 3.018], [1.511, 7.23, 9.296], [3.595, 2.843, 4.662], [0.435, 7.685, 3.615], [1.238, 2.665, 2.463], [9.291, 0.76, 8.637], [4.714, 5.234, 6.251], [1.236, 1.317, 7.525], [2.498, 5.412, 3.943], [0.627, 3.157, 5.163], [7.252, 4.288, 2.81], [0.801, 6.158, 6.079], [5.537, 9.489, 1.59], [7.818, 5.678, 0.783], [10.635, 4.707, 10.709], [8.71, 6.018, 8.704], [0.858, 9.426, 0.925], [10.099, 4.642, 2.87], [0.7, 9.191, 6.048], [4.126, 2.221, 7.184], [3.261, 7.711, 6.254], [7.856, 10.067, 4.225], [5.162, 4.391, 9.21], [7.286, 8.176, 9.972], [2.211, 4.124, 7.1], [5.839, 10.304, 9.74], [1.921, 6.432, 1.347], [9.523, 3.424, 7.657], [8.591, 3.038, 0.22], [9.565, 8.881, 8.472], [3.973, 9.973, 7.448], [2.458, 0.558, 4.952], [5.104, 6.651, 0.937], [3.385, 8.119, 2.941], [4.821, 10.014, 4.421], [9.909, 7.688, 0.368], [7.124, 3.148, 6.087], [6.705, 0.453, 6.908], [5.845, 1.881, 0.912], [3.326, 0.746, 2.154], [5.794, 1.807, 3.909], [6.817, 2.017, 8.94], [4.28, 4.335, 2.055], [3.537, 9.246, 10.598], [9.454, 0.763, 6.054], [9.158, 2.181, 3.578], [3.796, 1.368, 9.719], [6.828, 8.019, 6.443], [0.945, 1.433, 0.091], [5.989, 7.46, 3.657], [4.726, 7.516, 8.72], [2.579, 4.292, 10.243], [1.285, 9.817, 8.838]], "Sn": [[7.655, 8.107, 4.593], [5.161, 0.772, 8.197], [10.123, 8.671, 2.185], [2.803, 5.782, 5.901], [8.163, 1.936, 7.347], [4.576, 0.333, 0.616], [10.604, 10.438, 7.411], [2.228, 2.249, 6.08], [5.384, 8.292, 10.5]], "Zn": [[2.933, 8.569, 8.635], [4.534, 4.834, 0.198], [2.461, 8.392, 1.308], [6.397, 0.31, 5.043], [5.052, 8.41, 6.849], [3.695, 6.246, 2.491], [5.194, 3.356, 5.883], [7.618, 3.144, 4.293], [6.711, 6.315, 2.218], [5.719, 3.095, 2.402], [5.26, 5.803, 8.015], [1.319, 0.584, 1.919], [2.705, 9.548, 5.771], [2.812, 3.628, 3.088], [8.455, 7.464, 7.48], [9.297, 4.257, 9.341], [3.509, 3.542, 8.641], [8.031, 9.928, 9.525], [0.119, 4.395, 6.669], [0.842, 5.932, 2.913], [9.841, 1.244, 10.535], [2.007, 0.86, 9.275], [1.214, 3.275, 0.542]]}}, "run_times": ["r²SCAN response to a field in our DFT code, 4 runs (98 to 100 atoms): 26 to 33 s each on one H100."]}